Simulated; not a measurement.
{"formula": "KNaSe3", "space_group": "Cmc2_1", "property": "Bader charges", "method": {"name": "r²SCAN+rVV10, with Bader's analysis of the density", "program": "our DFT code", "known_error": "In our tests on over 100 crystals, our DFT code's and VASP's mean charges of an element differed by 0.01 e in the median, and by about 0.3 e at most, in perchlorates, where our DFT code's match a calculation with all the electrons."}, "notes": ["Sites are numbered by element in the order of the structure's list, and are given only where an element's atoms differ by 0.05 e or more.", "A Bader charge is not an oxidation state: in a salt it's usually smaller, and in an alloy it also counts how the atoms share the space.", "Our own script averages the atoms' charges, and gives any maximum of the density on a bond between two like atoms of a non-metal or metalloid to those atoms."], "caution": "The crystal's structure or ground state is in some doubt; see the notes after the results.", "structure": {"cell": {"a": 7.593, "b": 9.609, "c": 7.421}, "sites": [["K", "4a", 0, 0.0769, 0], ["Na", "4a", 0, 0.3975, 0.2177], ["Se", "4a", 0, 0.2962, 0.6442], ["Se", "8b", 0.2422, 0.3368, 0.8442]], "relaxed_in": "r²SCAN+rVV10", "starting_structure": "a calculated one, made by putting other elements into a structure from the Materials Project or the Crystallography Open Database and relaxing it with the learned potential PET-OMat"}, "values": {"mean_charges_e": {"K": 0.79, "Na": 0.87, "Se": -0.55}, "charges_of_unlike_sites_e": {"Se1": -0.19, "Se2": -0.74}, "mean_basin_volumes_Å3": {"K": 20.6, "Na": 10.5, "Se": 34.7}}, "ground_state": {"method": "r²SCAN+rVV10", "program": "our DFT code", "energy_above_hull_meV_per_atom": 21, "magnetic_order": "none"}, "notes_on_the_results": {"notes": ["The remaining notes are on the crystal's structure and ground state.", "The crystal's relaxation moved far from the starting structure.", "At its size, the gap in r²SCAN+rVV10 is typically 20 to 40% too narrow, by our tests, and can be under half the real one."]}, "run_times": {"this_property": ["Our DFT code, r²SCAN+rVV10 single point with Bader charges (10 atoms, 144 k-points): 37 s on 4 vCPUs (Intel Xeon)."]}}